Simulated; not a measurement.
{"formula": "Pd12InGa3", "space_group": "P4/mmm", "property": "Bader charges", "method": {"name": "r²SCAN, with Bader's analysis of the density", "program": "our DFT code", "known_error": "In our tests on over 100 crystals, our DFT code's and VASP's mean charges of an element differed by 0.01 e in the median, and by about 0.3 e at most, in perchlorates, where our DFT code's match a calculation with all the electrons."}, "notes": ["Sites are numbered by element in the order of the structure's list, and are given only where an element's atoms differ by 0.05 e or more.", "A Bader charge is not an oxidation state: in a salt it's usually smaller, and in an alloy it also counts how the atoms share the space.", "Our own script averages the atoms' charges, and gives any maximum of the density on a bond between two like atoms of a non-metal or metalloid to those atoms.", "Electrons between the atoms, as in an electride, count as an atom's unless the density has a maximum there."], "values": {"mean_charges_e": {"Pd": -0.25, "In": 0.85, "Ga": 0.7}, "charges_of_unlike_sites_e": {"Pd1": -0.31, "Pd2": -0.22, "Pd3": -0.22, "Pd4": -0.26, "Pd5": -0.24}, "mean_basin_volumes_Å3": {"Pd": 15.8, "In": 14.5, "Ga": 12.0}}, "structure": {"cell": {"a": 3.93, "c": 15.531}, "sites": [["Pd", "1a", 0, 0, 0], ["Pd", "1b", 0, 0, 0.5], ["Pd", "2g", 0, 0, 0.2551], ["Pd", "4i", 0, 0.5, 0.1327], ["Pd", "4i", 0, 0.5, 0.3775], ["In", "1c", 0.5, 0.5, 0], ["Ga", "1d", 0.5, 0.5, 0.5], ["Ga", "2h", 0.5, 0.5, 0.2547]], "relaxed_in": "r²SCAN", "starting_structure": "a calculated one from the Alexandria database"}, "ground_state": {"method": "r²SCAN", "program": "our DFT code", "energy_above_hull_meV_per_atom": 56, "magnetic_order": "none"}, "run_times": {"this_property": ["Our DFT code, r²SCAN single point with Bader charges (16 atoms, 864 k-points): 32 s on 16 vCPUs (Intel Xeon)."]}}